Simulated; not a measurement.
{"material": "Pm-3n V₃Sn(110) on Pm-3m RuAl(110)", "family": "joints between two conductors", "design": {"substrate": "RuAl", "film": "V3Sn", "fit": 1}, "method": "One abrupt interface between two stoichiometric slabs in vacuum, at 0 K, with the film strained to the substrate. Indices are on the axes of each space group's standard setting. Each crystal was relaxed beforehand in r²SCAN+rVV10 in VASP. The learned potential PET-MAD ranked its faces and endings, and with D3 chose the arrangement, and but for magnetic metals and some other magnets set the film's thinning and inner displacements and each slab's far face, which DFT holds as they are. r²SCAN+rVV10 in our DFT code (PAW, 480 eV, dipole correction) relaxed up to 6 Å on each side of the interface, and the same atoms of each slab alone, for up to three pairs of endings. The values are those of the pair with the highest work of separation less the cost of its two cuts, which is the potential's less what the bare slabs gain in DFT.", "check_against_measurements": {"summary": "The works were compared with published values for 30 pairs. The 6 pairs of solid elements, whose values rest on estimated surface energies, were 0.27 J/m² off (root mean square), but the 24 of a metal on a carbide, nitride or boride, mostly measured as liquid drops and then raised by 28% (the median by which the solid metals' calculated surface energies exceed their liquids' measured surface tensions), were 1.3 J/m² too high on average, and their differences hardly beat predicting none (1.15 against 1.26 J/m²). The work functions of 41 faces, nearly all of elements, were 0.31 eV off, and 0.11 eV too low on average. Works between other compounds, and the distance, are unchecked. About a fifth of the library was added after this comparison: most of its magnets, ordered alloys and semimetals, every crystal of over 24 atoms, and those with Pr, Nd or a noble gas.", "properties": {"work of separation": {"bar": "missed, with an error in a change of 1.18 J/m², against a bar of 0.45 and 1.44 for predicting no change", "least_change_taken_as_resolved": "1.45 J/m²"}, "contact potential": {"bar": "missed, with an error in a change of 0.41 eV, against a bar of 0.30 and 0.82 for predicting no change", "least_change_taken_as_resolved": "0.45 eV"}}}, "warnings": ["Nothing tests how far the two crystals would react in time, or whether this interface could be grown. Other faces, endings or oxygen contents can give very different values."], "substrate": {"formula": "RuAl", "space_group": "Pm-3m", "lattice_lengths_A": [2.979, 2.979, 2.979], "face": "(110)", "cells_in_the_ending": 1, "outer_planes_before_relaxing": "RuAl, RuAl at 2.1 Å", "on_the_relaxed_bare_face": "each element's outermost atom lies at a depth of 0.0 Å for Ru and 0.0 Å for Al", "bare_work_function_eV": 4.83}, "film": {"formula": "V3Sn", "space_group": "Pm-3n", "lattice_lengths_A": [4.928, 4.928, 4.928], "face": "(110)", "cells_in_the_ending": 1, "outer_planes_before_relaxing": "V₂, V₂ at 0.9 Å, V₂ at 1.7 Å, Sn₂ at 2.6 Å", "on_the_relaxed_bare_face": "each element's outermost atom lies at a depth of 0.0 Å for V and 2.3 Å for Sn", "note": "The lattice lengths are the unstrained crystal's, and the bare levels the strained film's.", "bare_work_function_eV": 3.87}, "fit": "1 cell of V₃Sn(110) on 3 of RuAl(110), with [001] along [1-11], in 37.6 Å² and 68 atoms; the film is strained by +4.7% and +4.7% in the plane and −4.8% along its normal", "values": {"work_of_separation_J_per_m2": 5.5, "shortest_distance_across_A": 2.24, "contact_potential_eV": -0.97}, "standard_errors": {}, "definitions": {"work_of_separation_J_per_m2": "The energy to part the interface into two relaxed slabs, with the film still strained.", "shortest_distance_across_A": "The shortest distance between an atom of the substrate and one of the film.", "contact_potential_eV": "The film's work function less the substrate's, on the bare faces that join."}, "search": ["the learned potential PET-MAD, with D3's dispersion, relaxed 30 placings of 3 pairs of endings, and has a work of separation of 5.52 J/m² for this one", "RuAl ends, before relaxing and in one cell of its face, in RuAl, RuAl at 2.1 Å", "V₃Sn ends, before relaxing and in one cell of its face, in V₂, V₂ at 0.9 Å, V₂ at 1.7 Å, Sn₂ at 2.6 Å"], "other_endings": ["in the same DFT with V₃Sn ending in Sn, V₂ at 0.9 Å, V₂ at 1.7 Å, V₂ at 2.6 Å (the cut goes through a plane of Sn₂, and leaves it partly filled, with Sn), which ranks 1.55 J/m² behind: contact potential −0.26 eV and work of separation 4.03 J/m², with a bare work function of 4.58 eV for V₃Sn and V–Ru nearest across (its joined cell's furthest atom, of Sn, moved 1.27 Å; less sure, for a rearranged joined cell)"], "bonding": "shortest distance across 2.24 Å (V–Ru, the film's atom first); contacts within 1.17 times their covalent radii and 0.7 Å of both atoms' shortest: V–Ru 15.9 per nm² at 2.24–2.65 Å, V–Al 29.2 per nm² at 2.67–3.21 Å", "structure": {"cell_A": [[2.979, 4.212, 0.0], [-5.957, 4.212, 0.0], [0.0, 0.0, 38.4]], "symbols": "Ru Al Ru Al Ru Al Ru Al Ru Al Ru Al Ru Al Ru Al Ru Al Ru Al Ru Al Ru Al Ru Al Ru Al Ru Al Ru Al Ru Al Ru Al Sn Sn V V V V V V Sn Sn V V V V V V Sn Sn V V V V V V Sn Sn V V V V V V", "substrate_atoms": 36, "positions_from_the_learned_potential_A": [[-2.98, 6.32, 7.01], [-1.49, 4.21, 7.04], [-2.98, 4.21, 9.12], [-1.49, 6.31, 9.08], [-2.98, 6.32, 11.19], [-1.49, 4.21, 11.2], [-2.97, 4.21, 13.28], [-1.49, 6.32, 13.31], [-2.97, 6.32, 15.44], [-1.49, 4.21, 15.32], [-2.94, 4.19, 17.55], [-1.5, 6.29, 17.53], [0.0, 2.1, 7.01], [-4.46, 4.21, 7.04], [-2.98, 8.42, 9.12], [-4.47, 6.31, 9.08], [0.0, 2.1, 11.19], [-4.47, 4.21, 11.2], [-5.96, 4.21, 13.28], [-4.47, 6.32, 13.31], [-0.01, 2.11, 15.45], [-4.44, 4.22, 15.31], [-2.98, 8.42, 17.43], [-4.47, 6.32, 17.49], [0.0, 6.32, 7.01], [1.49, 4.21, 7.04], [0.0, 4.21, 9.12], [-1.49, 2.1, 9.08], [0.0, 6.32, 11.19], [1.49, 4.21, 11.2], [-0.0, 4.21, 13.28], [-1.49, 2.1, 13.31], [-2.98, 2.11, 15.45], [1.46, 4.21, 15.31], [-0.04, 4.23, 17.55], [-1.47, 2.13, 17.53], [-0.72, 2.11, 31.39], [-2.24, 6.34, 31.39], [-0.05, 4.79, 30.57], [-2.91, 3.65, 30.57], [1.49, 2.12, 29.63], [0.0, 0.0, 29.63], [-1.41, 5.75, 28.88], [-1.57, 2.69, 28.87], [-3.71, 4.21, 28.04], [0.74, 4.22, 28.04], [-3.02, 6.89, 27.36], [0.05, 1.55, 27.36], [-1.49, 4.22, 26.41], [-2.98, 2.12, 26.41], [1.53, 3.67, 25.49], [-4.49, 4.77, 25.48], [-0.74, 2.11, 24.76], [-2.23, 6.33, 24.75], [-0.05, 4.79, 24.11], [-2.92, 3.65, 24.1], [-4.46, 6.32, 23.2], [-0.0, 0.01, 23.15], [-1.47, 5.86, 22.14], [-1.51, 2.57, 22.15], [-3.65, 4.27, 21.63], [0.67, 4.16, 21.63], [-3.05, 6.72, 20.37], [0.07, 1.71, 20.36], [-1.49, 4.21, 19.74], [-2.98, 2.11, 19.91], [1.49, 4.23, 19.22], [-4.47, 4.19, 19.22]], "relaxed_positions_A": [[-2.98, 6.32, 7.01], [-1.49, 4.21, 7.04], [-2.98, 4.21, 9.12], [-1.49, 6.31, 9.08], [-2.98, 6.32, 11.19], [-1.49, 4.21, 11.2], [-2.97, 4.21, 13.27], [-1.48, 6.32, 13.33], [-2.97, 6.32, 15.49], [-1.49, 4.21, 15.31], [-2.93, 4.18, 17.54], [-1.52, 6.29, 17.61], [0.0, 2.1, 7.01], [-4.46, 4.21, 7.04], [-2.98, 8.42, 9.12], [-4.47, 6.31, 9.08], [0.0, 2.1, 11.19], [-4.47, 4.21, 11.2], [-5.96, 4.21, 13.28], [-4.47, 6.32, 13.33], [-0.01, 2.11, 15.49], [-4.44, 4.21, 15.31], [-2.98, 8.42, 17.43], [-4.47, 6.32, 17.51], [0.0, 6.32, 7.01], [1.49, 4.21, 7.04], [0.0, 4.21, 9.12], [-1.49, 2.1, 9.08], [0.0, 6.32, 11.19], [1.49, 4.21, 11.2], [-0.0, 4.21, 13.27], [-1.5, 2.1, 13.33], [-2.98, 2.1, 15.51], [1.46, 4.21, 15.31], [-0.04, 4.24, 17.54], [-1.45, 2.14, 17.61], [-0.73, 2.1, 31.42], [-2.24, 6.33, 31.42], [-0.05, 4.78, 30.6], [-2.91, 3.64, 30.6], [1.49, 2.11, 29.66], [-0.0, -0.0, 29.66], [-1.41, 5.74, 28.91], [-1.57, 2.69, 28.9], [-3.71, 4.21, 28.07], [0.73, 4.22, 28.07], [-3.03, 6.88, 27.39], [0.05, 1.54, 27.39], [-1.49, 4.22, 26.44], [-2.98, 2.11, 26.44], [1.53, 3.66, 25.52], [-4.5, 4.76, 25.51], [-0.74, 2.11, 24.79], [-2.23, 6.32, 24.78], [-0.04, 4.78, 24.11], [-2.93, 3.64, 24.11], [-4.47, 6.32, 23.23], [0.0, 0.0, 23.18], [-1.47, 5.86, 22.13], [-1.51, 2.56, 22.13], [-3.66, 4.28, 21.64], [0.68, 4.15, 21.64], [-3.04, 6.73, 20.36], [0.07, 1.7, 20.36], [-1.49, 4.21, 19.76], [-2.98, 2.11, 19.95], [1.47, 4.19, 19.19], [-4.44, 4.23, 19.19]], "largest_force_eV_per_A": 0.012}, "run_times": ["structure search with the learned potential PET-MAD and D3 (68 atoms): 180 s on 16 vCPUs (AMD EPYC).", "r²SCAN+rVV10 relaxation of a slab in our DFT code, 5 runs (32 to 68 atoms): 44 to 150 s each on 16 vCPUs (AMD EPYC).", "r²SCAN+rVV10 single point of a slab in our DFT code, 5 runs (32 to 68 atoms): 32 to 105 s each on 16 vCPUs (AMD EPYC, Intel Xeon)."]}